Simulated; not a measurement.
{"formula": "GdPS", "space_group": "Pnma", "property": "altermagnetism and spin splitting", "method": {"name": "r²SCAN", "program": "dft", "known_error": "Its classing of a given order agreed with a second analysis for all 137 antiferromagnets in our tests, so it is as sure as the calculated order and structure."}, "notes": ["These values belong to the calculated collinear order, which may well not be the real one, and another order would have others.", "The remaining notes are on the crystal's structure and ground state.", "r²SCAN can choose the wrong magnetic order, or give one to a crystal that really has none."], "caution": "The crystal's structure or ground state is in some doubt; see the notes after the results.", "structure": {"cell": {"a": 5.442, "b": 5.391, "c": 16.828}, "sites": [["Gd", "4c", 0.0133, 0.25, 0.1475], ["Gd", "4c", 0.4852, 0.25, 0.8621], ["P", "8d", 0.2011, 0.5408, 0.9971], ["S", "4c", 0.0096, 0.25, 0.317], ["S", "4c", 0.4865, 0.25, 0.6889]], "relaxed_in": "r²SCAN", "starting_structure": "a measured one from the Crystallography Open Database"}, "values": {"is_altermagnet": false, "largest_spin_moment_within_a_sphere_μB": 6.99, "best_other_order_less_best_altermagnet_meV_per_magnetic_atom": -3.1}, "ground_state": {"method": "r²SCAN", "program": "dft", "energy_above_hull_meV_per_atom": 0, "magnetic_order": "antiferromagnetic"}, "notes_on_the_results": {"notes": ["In the calculated order, spins are opposed in half of the Gd1–Gd2 pairs at 3.83 Å and in half of the Gd1–Gd1 pairs at 4.39 Å. An element's sites are numbered as they come in the structure. The real crystal's pattern can be another.", "It isn't an altermagnet, since a translation takes one spin's atoms to the other's, which makes the two spins' bands the same at every k-point. Of the orders that were searched, the best altermagnet lies 3.1 meV per Gd higher. That compares the best order of each sort on the structure and k-points of the search's rougher runs, and so leaves out what each gains by relaxing.", "The remaining notes are on the crystal's structure and ground state.", "Learned potentials relaxed some other structures of this formula and put them higher, and DFT didn't calculate them, so one may still be lower.", "At its size, the gap in r²SCAN is typically 20 to 40% too narrow, by our tests, and can be under half the real one."]}}